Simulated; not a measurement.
{"series": "The resistance of grain boundaries in Ag (fcc): symmetric tilt about [-111]", "what_changes": "the tilt angle, which is 0° on (110). A member keeps its usual name, which may be another description of the same boundary.", "about": "These values are gathered from the members' own records, and the series may have further members that aren't given here. A pair of members is compared in the methods that have both. The methods disagree on it if two put it in opposite orders, each by more than any stated margin, and it's otherwise too close to tell if one is within that margin. Signs are counted likewise. A percentage is null where the mean size is within the margin. Agreement between methods doesn't show that they're right.", "quantities": [{"quantity": "the specific resistance at 300 K, in fΩ m²", "methods_and_checks": ["Landauer transmission from plane-wave DFT, in r²SCAN, PBEsol and LAK (the meta-GGA of Lebeda, Aschebrock and Kümmel), across one flat, ordered boundary that r²SCAN relaxed from potentials' proposals. The resistance leaves out the perfect crystals' ballistic one. This method missed its lab check. As a share of what measured polycrystals show for each boundary crossed, which is itself uncertain by up to twofold, the median resistance of clean coincidence boundaries was about 90% in Al, 20% in Cu and 20% in Ni. Against less certain measurements it was about 50% in Au and 80% in Mo. Aluminium's coherent twin resisted 9 times as much as in its one measurement, in each of two programs. Earlier studies by this method missed too, as real boundaries in bulk metals resisted more than the calculated ones."], "members": [{"member": "Σ21 (541)[-111] symmetric tilt boundary, at 21.8°", "r²SCAN": 0.102, "PBEsol": 0.111, "LAK": 0.0996}, {"member": "Σ13 (431)[-111] symmetric tilt boundary, at 27.8°", "r²SCAN": 0.135, "PBEsol": 0.145, "LAK": 0.13}, {"member": "Σ7 (321)[-111] symmetric tilt boundary, at 38.2°", "r²SCAN": 0.172, "PBEsol": 0.186, "LAK": 0.165}, {"member": "Σ19 (532)[-111] symmetric tilt boundary, at 46.8°", "r²SCAN": 0.182, "PBEsol": 0.2, "LAK": 0.173}, {"member": "Σ3 (112)[1-10] symmetric tilt boundary, at 60.0°", "note": "Few or none of the search's random starts led straight to this form, so a lower one may well exist. A lower candidate was set aside, since its grains had distorted to their middles or its relaxation hadn't ended.", "r²SCAN": 0.0929, "PBEsol": 0.102, "LAK": 0.0901}], "agreement": {"margin": 0.02, "all methods": {"on_each_member's_sign": {"agree": 5, "disagree": 0}, "on_each_pair's_order": {"agree": 8, "disagree": 0, "too_close_to_tell": 2}}, "PBEsol against r²SCAN": {"on_each_member's_sign": {"agree": 5, "disagree": 0}, "on_each_pair's_order": {"agree": 8, "disagree": 0, "too_close_to_tell": 2}, "mean_difference": 0.012, "mean_absolute_difference_as_percent_of_the_mean_size": 8.8, "mean_absolute_difference_in_changes_between_members_as_percent_of_their_mean_size": 9.2}, "LAK against r²SCAN": {"on_each_member's_sign": {"agree": 5, "disagree": 0}, "on_each_pair's_order": {"agree": 8, "disagree": 0, "too_close_to_tell": 2}, "mean_difference": -0.00524, "mean_absolute_difference_as_percent_of_the_mean_size": 3.8, "mean_absolute_difference_in_changes_between_members_as_percent_of_their_mean_size": 7.0}}}]}